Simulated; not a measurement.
{"formula": "V3W3Al2", "space_group": "Pmm2", "property": "plasma frequency and Fermi velocity", "method": {"name": "r²SCAN", "program": "The DFT code and BoltzTraP2 26.3.1", "known_error": "In our tests on 28 metals, its plasma frequencies missed the measured ones by 13% in the median and were mostly too high, most of all in the magnets Fe and FeSn, at 1.7 and 2.6 times the measured."}, "notes": ["BoltzTraP2 interpolated the bands from 735 irreducible k-points. The sums over the Fermi surface are at 300 K, without spin–orbit coupling. The plasma frequency is Drude's, unscreened. All electrons are taken to have one mean free path λ, which isn't calculated. Correlations that make electrons heavier are left out.", "These are the figures of the magnetic order that is given, and can change much with that order."], "caution": "The crystal's structure or ground state is in some doubt; see the notes after the results.", "values": {"plasma_frequency_eV": 2.93, "rms_fermi_velocity_1e5_m_per_s": 2.41, "resistivity_times_mean_free_path_1e-16_ohm_m2": 15.0, "lowest_plasma_frequency_eV": 2.64, "highest_plasma_frequency_eV": 3.32, "resistivity_times_mean_free_path_along_best_axis_1e-16_ohm_m2": 12.3, "resistivity_times_mean_free_path_along_worst_axis_1e-16_ohm_m2": 16.9, "spin_polarisation_of_current_percent": -28}, "structure": {"cell": {"a": 4.802, "b": 4.995, "c": 4.852}, "sites": [["V", "1a", 0, 0, 0], ["V", "2f", 0.2569, 0.5, 0.2538], ["W", "1a", 0, 0, 0.503], ["W", "2h", 0.5, 0.2504, 0.7468], ["Al", "1b", 0, 0.5, 0.7555], ["Al", "1c", 0.5, 0, 0.2437]], "relaxed_in": "r²SCAN", "starting_structure": "a calculated one from the Open Quantum Materials Database"}, "ground_state": {"method": "r²SCAN", "program": "dft", "energy_above_hull_meV_per_atom": 70, "magnetic_order": "ferromagnetic", "kind_of_order_is_decided_in_this_method": false}, "notes_on_the_results": {"notes": ["The plasma frequency is 3.32 eV along a, 2.79 along c and 2.64 along b, with a root mean square of 2.93.", "The resistivity times λ is 12.3 × 10⁻¹⁶ Ω m² along a, 16.7 along b and 16.9 along c, with a harmonic mean of 15.0.", "The mean plasma frequency is 1.76 eV for the majority spin and 2.35 eV for the minority spin, which add in squares. In these sums the two spins have 0.30 and 0.52 states per eV and atom, with root-mean-square velocities of 2.38 and 2.43 × 10⁵ m/s. With one relaxation time, the current's spin polarisation is 28%, in favour of the minority spin.", "The remaining notes are on the crystal's structure and ground state.", "Another structure of this formula, one from OQMD in space group R32, lies 23 meV per atom below the crystal.", "The magnetic order is undecided, since the lowest states are too close to rank with confidence. DFT often gives a metal weak moments that the real one lacks, so this one's may not be real."]}, "run_times": {"this_property": ["r²SCAN single point with band energies, 5 runs (8 atoms, 700 k-points, spin-polarised): from 13 s (bands at 305 k-points) to 64 s (bands at 112 k-points) on 16 vCPUs, summing to 3.1 min.", "BoltzTraP2, band interpolation and Boltzmann transport, 3 runs (8 atoms, 20 bands): from 6 s (112 irreducible k-points) to 11 s (735 irreducible k-points) on 4 vCPUs (AMD EPYC), summing to 23 s.", "Together these used 52 vCPU-minutes."]}}